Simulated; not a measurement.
{"formula": "CsZnAs", "space_group": "P-6m2", "property": "refractive index and optical absorption", "method": {"name": "r²SCAN+rVV10 by independent particles, moved to HSE06's gap, without excitons, local fields, phonons or spin–orbit coupling", "program": "dft", "known_error": "In our tests on 54 crystals with direct gaps over 1.2 eV, it missed the refractive index measured below the gap by 3% on average, while Abbe numbers were about a quarter too high, and absorption near the edge was often only half the measured."}, "notes": ["The onsets share the error of HSE06's gap. In our tests on 150 semiconductors to which it gave 1 to 4 eV, HSE06 missed the measured gap by 0.3 eV on average, and was up to about 1 eV too narrow in ionic ones."], "caution": "Some of these results are doubtful; see the notes after them.", "structure": {"cell": {"a": 4.222, "c": 5.825}, "sites": [["Cs", "1a", 0, 0, 0], ["Zn", "1d", "1/3", "2/3", 0.5], ["As", "1f", "2/3", "1/3", 0.5]], "relaxed_in": "r²SCAN+rVV10", "starting_structure": "a calculated one, made by putting other elements into a structure from the Materials Project or the Crystallography Open Database and relaxing it with the learned potential PET-OMat"}, "values": {"refractive_index_at_long_wavelengths": 2.82, "electronic_permittivity": 7.96, "refractive_index_at_589_nm": 3.2, "refractive_index_at_589_nm_by_polarisation": {"across c": 3.44, "along c": 2.68}, "birefringence_at_long_wavelengths": 0.675, "birefringence_at_589_nm": 0.756, "abbe_number": null, "onset_of_direct_absorption_at_1_per_μm_eV": 1.23, "onset_above_band_gap_eV": 0.1, "onset_of_direct_absorption_at_10_per_μm_eV": 2.32, "direct_absorption_at_589_nm_per_μm": 8.8, "efficiency_of_an_ideal_solar_cell_0.5_μm_thick_by_direct_absorption_percent": 29.4}, "ground_state": {"method": "r²SCAN+rVV10", "program": "dft", "energy_above_hull_meV_per_atom": 0, "magnetic_order": "none"}, "notes_on_the_results": {"notes": ["Every transition is moved up by 0.35 eV, which makes the least direct gap 1.21 eV, as in HSE06. The band gap in HSE06 is 1.14 eV, and without phonons nothing is absorbed between the two.", "The transition across r²SCAN+rVV10's least direct gap, at Γ, is allowed: its Kane energy 2|p|²/m is 7.36 eV, as a mean over polarisations (11 across c and 0.00 along c). That is summed over the 2 transitions within about 0.03 eV of the lowest.", "Some polarisation reaches 1 per μm at 1.22 eV, and at 2.34 eV all of them do, a spread of 1.12 eV. By axis, it is first reached at 1.22 eV across c and 2.34 eV along c.", "Up to 8 eV, the mean ε₂, smoothed by 0.1 eV, has 5 peaks, of which the lowest in energy and the most prominent are 9.2 at 2.8 eV, 9.7 at 3.3 eV, 11 at 4.3 eV and 6.0 at 6.6 eV.", "Light of 589 nm lies above the direct gap, so the index there is the real part of a complex one, which we haven't tested and which can change fast with the wavelength. The mean index rises by 0.2425 from 656 to 486 nm, for an Abbe number of 9.1, which doesn't count, since the crystal absorbs at or near those wavelengths.", "Sunlight (AM1.5G) offers 43.1 mA/cm² above the band gap of 1.14 eV, of which a film 500 nm thick on a mirror, with no reflection at its front, absorbs 38.0 by direct transitions. With only the radiative loss of a perfect absorber with that gap, a film's efficiency would be 29.4%.", "Spin–orbit coupling, which is left out, narrows the band gap by 0.08 eV, and may move the onsets by as much.", "The remaining notes are on the crystal's structure and ground state.", "Only estimates put some other structures of this formula higher, so one may still be lower. They rest partly on a stored DFT result in the DFT code's r²SCAN, shifted by a fit to the scale of the DFT code's r²SCAN+rVV10, and partly on a structure that a learned potential relaxed, and DFT didn't.", "At its size, the gap in r²SCAN+rVV10 is typically 20 to 40% too narrow, by our tests, and can be under half the real one."]}, "run_times": {"this_property": ["HSE06 single point with band energies (3 atoms, 245 k-points, bands at 5 k-points): 26 s on 16 vCPUs (Intel Xeon).", "r²SCAN+rVV10 single point with independent-particle optics (3 atoms, 486 k-points, 35 bands, k·p interpolation between the k-points): 21 s on 4 vCPUs (Intel Xeon).", "r²SCAN+rVV10 single point with independent-particle optics (3 atoms, 486 k-points, 1 k-point for the optics, 6 empty bands): 13 s on 4 vCPUs (Intel Xeon).", "Together these used 9.2 vCPU-minutes."]}}